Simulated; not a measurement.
{"formula": "Fe2Ga9", "space_group": "P2_1/c", "property": "magnetic ground state among collinear orders", "method": {"name": "r²SCAN", "program": "dft", "known_error": "On metals of V to Ni other than oxides and halides in our tests, it told rightly whether a magnet has a net moment or is an antiferromagnet in 82 of 96, made strong magnets' net moments 14% too large on average, and gave moments to 13 of 22 that have no magnetic order. Its competing phases and elements may have used any of our builds. Put on one zero, their energies agreed within 0.13 meV per atom in nine of ten, but about one magnetic run in fifty ended in another state."}, "notes": ["The moments are spins alone, and a site's is that within a sphere whose radius is about 0.4 of its atom's shortest bond.", "A label such as Ga1 counts that element's sites, in the structure's order.", "r²SCAN puts the magnetic metals Cr, Fe and Co too low in energy beside many of their compounds, so one that has been made can seem unstable, most of all where that element is among its competing phases.", "Plain r²SCAN's moments in the antiferromagnetic metals that we tested were about right where the measured ones are large, but 1 to 2 μB too high where those are about 2 μB or less. Plain r²SCAN also gives moments, small or large, to many metals that have no magnetic order."], "caution": "Some of these results are doubtful; see the notes after them.", "values": {"magnetic_order": "antiferromagnetic", "kind_of_order_is_decided_in_this_method": true, "net_moment_μB_per_formula_unit": 0.0, "site_moments_μB": {"Fe": [1.45, -1.45], "Ga1": [0.04, -0.04]}, "list_of_orders": [{"order": "the ground state's order (spins opposed in all of the Fe–Fe pairs at 4.49 Å, all at 4.63 Å and half at 4.68 Å)", "energy_meV_per_magnetic_atom": -56}, {"order": "spins opposed in all of the Fe–Fe pairs at 4.49 Å, all at 4.63 Å and none at 4.68 Å", "energy_meV_per_magnetic_atom": -33}, {"order": "spins opposed in all of the Fe–Fe pairs at 4.49 Å, none at 4.63 Å and all at 4.68 Å", "energy_meV_per_magnetic_atom": -21}, {"order": "spins opposed in all of the Fe–Fe pairs at 4.49 Å, none at 4.63 Å and half at 4.68 Å", "energy_meV_per_magnetic_atom": -15.3}, {"order": "parallel spins (0.9 μB on Fe)", "energy_meV_per_magnetic_atom": 0}]}, "structure": {"cell": {"a": 6.383, "b": 6.205, "c": 8.751, "beta": 92.36}, "sites": [["Fe", "4e", 0.2545, 0.1275, 0.8328], ["Ga", "2a", 0, 0, 0], ["Ga", "4e", 0.0783, 0.6853, 0.2143], ["Ga", "4e", 0.2513, 0.1359, 0.5543], ["Ga", "4e", 0.3789, 0.6838, 0.502], ["Ga", "4e", 0.4076, 0.0147, 0.2737]], "relaxed_in": "r²SCAN", "starting_structure": "a guess, made by putting other elements into a known structure and scaling its cell"}, "ground_state": {"method": "r²SCAN", "program": "dft", "energy_above_hull_meV_per_atom": 72}, "notes_on_the_results": {"notes": ["By their coarse meshes of k-points, the list's energies can be several meV off.", "Spins are opposed in all of the Fe–Fe pairs at 4.49 Å and in all at 4.63 Å. The spins form alternating (102) layers, 3.5 Å apart.", "This is the lowest state found from 27 collinear starts. The list's distances and energies, per Fe, are from rougher runs with fewer k-points, on one structure close to the final one. With the two compared states relaxed and with the full k-points, this state lies 39 meV per Fe below parallel spins. The list leaves out further states, from −5.7 up."]}}